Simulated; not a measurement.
{"formula": "KErW2O8", "space_group": "C2/c", "property": "vacancy", "of": {"defect": "K vacancy", "charge": 0}, "method": {"name": "r²SCAN supercell, relaxed in a fixed cell", "program": "our DFT code", "known_error": "In 25 pure metals the vacancy's energy was 0.3 eV from the measured one on average and up to 1.1 eV off, and five vacancies other than O's in compounds with a gap were 0.2 to 1.1 eV too low; no alloy or metallic compound was checked, and of magnetic compounds only two oxides, whose O vacancies were 0.3 and 0.9 eV too high."}, "notes": ["It is in a supercell of 96 atoms that repeats every 10.6 Å.", "The 4f electrons of Er are held in the core, so a vacancy's electrons or holes can't change their number here. If they do in the real crystal, the vacancy takes less energy.", "In the compound the chemical potential of K is at most its element's, and wherever it is lower, the vacancy costs less by as much.", "Only the neutral defect was calculated, though in a crystal with a gap a charged one may cost less.", "The values leave out spin–orbit coupling.", "The remaining notes are on the crystal's structure and ground state.", "Er is calculated as trivalent, with its 4f electrons held in the core, so their moment and levels are left out. Its PAW file is pslibrary's, regenerated with an added f projector that was set by agreement with VASP.", "The gap in r²SCAN is usually too narrow, but the 4f levels that are left out, above all Pr's and Tb's, can really lie inside a wide gap, and make the real one narrower still.", "The ground state's values with spin–orbit coupling are our DFT code's without it, plus the changes that VASP finds in r²SCAN, since our DFT code can't add it with our PAW files that hold 4f electrons in the core."], "caution": "Some of these results are doubtful; see the notes after them.", "structure": {"cell": {"a": 10.614, "b": 10.287, "c": 7.516, "beta": 130.8}, "sites": [["K", "4e", 0, 0.2006, 0.25], ["Er", "4e", 0, 0.7722, 0.25], ["W", "8f", 0.1974, 0.5005, 0.7361], ["O", "8f", 0.0232, 0.391, 0.9692], ["O", "8f", 0.125, 0.0825, 0.6885], ["O", "8f", 0.1918, 0.4236, 0.4443], ["O", "8f", 0.2235, 0.1579, 0.1231]], "relaxed_in": "r²SCAN", "starting_structure": "a calculated one from the Materials Project"}, "values": {"formation_energy_with_its_atom_put_in_its_element_eV": 5.91, "the_same_with_no_atom_moved_eV": 6.11, "element_as": "bcc K (space group Im-3m)", "change_of_net_moment_without_4f_moments_muB": 0.8}, "ground_state": {"method": "r²SCAN", "program": "our DFT code", "energy_above_hull_meV_per_atom": 0, "magnetic_order_without_4f_moments": "none"}, "notes_on_the_results": {"notes": ["Relaxing moves the nearest atoms: 10 O by 0.04 Å outwards on average.", "The crystal's gap in r²SCAN is 4.07 eV, and the vacancy leaves 1.0 holes in the valence band or near it.", "Many real oxides, nitrides and halides trap a hole on one or two anions beside a cation's vacancy, and a functional without exact exchange tends to spread it. So such a vacancy's empty levels may lie much deeper in the gap, and nothing here shows that it is a shallow acceptor.", "A learned potential (PET-OMat) gave DFT its first guess, and found no other low minimum by pushing the atoms around this vacancy."]}, "run_times": {"this_property": ["The learned potential PET-OMat, relaxations of a supercell with a vacancy (95 atoms, 1 defect position): 2.2 min on 16 vCPUs (AMD EPYC).", "Our DFT code, r²SCAN relaxation in a fixed cell, 3 runs (6 k-points): from 22 s (96 atoms, 6 steps) to 68 s (95 atoms, spin-polarised, 3 steps) on 16 vCPUs, summing to 2.2 min.", "Our DFT code, r²SCAN single point, 4 runs (95 atoms, spin-polarised): from 26 s (6 k-points) to 2.2 min (16 k-points) on 16 vCPUs, summing to 4.0 min.", "Our DFT code, r²SCAN single point, 2 runs (24 atoms): 17 s (24 k-points) and 27 s (4×4×4 k-mesh) on 4 vCPUs (Intel Xeon).", "Together these used 2.3 vCPU-hours.", "Its runs, timed or not, include those on the perfect crystal, but not any shared ones behind its element's energy."]}}